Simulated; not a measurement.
{"fragment": "CH3NHCH2CH", "formula": "C3H7N", "face": "NiSi(111)", "about": "Part of a network of reactions for the thermal atomic layer deposition of NiSi on itself. The slab was cut from the crystal at rev-vdW-DF2's lattice (a = 5.156, b = 3.364, c = 5.600 Å), and is 8.2 Å thick, with its lowest 57% of atoms held and Ni and Si outermost. In rev-vdW-DF2 it had the lowest surface energy, by only 1 to 3%, of 39 endings of 9 low-index faces that aren't polar, each in its smallest cell, at chemical potentials midway between those of the film's equilibria with its two neighbouring solids. In rev-vdW-DF2's tests of this slab with Cl, CO and an adatom, a finer k-mesh than the energies' moved an energy of adsorption by up to 0.01 eV (0.8%), a wider cell (where the site was the same) by 0.009 eV (0.7%), and more held layers by 0.03 eV (2.3%), where the percentages are of those energies' mean size.", "method": "Plane-wave PAW DFT. rev-vdW-DF2 made the structures and vibrations, from starts that learned potentials proposed, and r²SCAN+rVV10, optB88-vdW and RPBE are single points on those structures. optB88-vdW is close kin to rev-vdW-DF2, so their agreement shows little, and RPBE has no dispersion, so it binds large fragments too weakly. A star marks what is adsorbed. Each fragment is alone in its cell on a clean face, where a film that grows is crowded and rough. Energies are electronic, with no zero-point energy unless they say so. The slab is Ni42Si48, with its lowest 51 atoms held, in a cell of 1.16 nm² by 25 Å, with a dipole correction. Its k-mesh is 2×2 shifted for structures and 3×3 shifted for energies, which are extrapolated from a Gaussian smearing of 0.2 eV. Each energy had a search for lower electronic states. rev-vdW-DF2's also tested for a magnet, and the other methods have spin only where it found one. Free molecules and solids were relaxed in rev-vdW-DF2 too, in cells and meshes of their own, and each method has one cutoff for them and the slab. Atoms count as bonded within 1.22 times the sum of their covalent radii plus 0.1 Å, and hollows of different stacking aren't told apart. Wavenumbers are with the slab held still, so by the reduced mass the stretch of a bond to one of its atoms is too low, by up to about half where that atom is much the lighter.", "search": "The learned potential PET-MAD relaxed 112 starts, which were made by docking it at random sites. It then tried 64 changes to the lowest. Another learned potential relaxed 144 more starts. DFT relaxed 5 of the proposed structures.", "known_errors": ["Against 9 binding energies of H, O and small molecules on Ru, Rh and Ir, derived from measurements, the mean absolute error was 0.33 eV (29% of the mean size) in rev-vdW-DF2, 0.49 (43%) in r²SCAN+rVV10, 0.33 (29%) in optB88-vdW and 0.29 (25%) in RPBE. In rev-vdW-DF2, all of them were too strong. RPBE's error is mostly that of NH₃ and two alkanes, which it binds too weakly or not at all. In rev-vdW-DF2, 7 differences between them of over 0.2 eV (0.61 on average) were 25% off, and 100% had the right sign. So rev-vdW-DF2 missed our pass mark (0.2 eV and 25%, with differences under 50% off and 85% right in sign). Trends between faces are barely tested. No measured case had a halogen, a precursor or a large ligand, or was on Mo or a compound.", "A random 75 early fragments were searched again, about three times as hard and from another seed. In rev-vdW-DF2 that found a state over 0.1 eV lower (3% of a mean formation energy) in 6 of them, by at most 0.8 eV. The larger ones among them had had about 50 to 65 starts on PET-MAD, where later ones have 112."], "first_starts_that_became_something_else_on_PET-MAD": {"CH3NHCHCH2*": 1}, "formation_energy_eV": {"reaction": "3 CH4(g) + NH3(g) → CH3NHCH2CH* + 4 H2(g)", "rev-vdW-DF2": 1.38, "r²SCAN+rVV10": 1.43, "optB88-vdW": 1.38, "RPBE": 2.89, "range": "1.51 eV, 85% of their mean size (0.05 eV without RPBE)", "signs": "agree"}, "in_rev-vdW-DF2": {"bonded": "C to 2 Si; N to 1 Si", "bonds_to_the_slab_Å": {"C1–Si(s)": [1.94, 1.94], "N6–Si(s)": [1.96]}, "own_bonds_Å": {"C1–C3": 1.53, "C3–N6": 1.51, "N6–C8": 1.49}, "bader_charge_e": -1.29, "bader_charges_e": {"C1": -1.23, "C3": 0.28, "N6": -1.19, "C8": 0.28}, "work_function_eV": {"clean": 4.92, "with_it": 3.81}, "largest_move_of_a_slab_atom_Å": 0.15, "poses_and_their_eV_above_it_on_the_structures_mesh": [["C to 2 Si; N to 1 Si", 0.0], ["C to 2 Si; N to 1 Si", 0.21], ["C to 2 Si; N to 1 Si", 0.39], ["C to 1 Ni and 1 Si; N to 1 Si", 0.51], ["C to 2 Si; N to 1 Si", 0.52]], "structure_Å": "C1 0.00 0.00 1.15; H2 -0.78 -0.54 1.71; C3 0.93 0.67 2.16; H4 1.75 0.00 2.48; H5 0.37 0.97 3.06; N6 1.62 1.92 1.67; H7 0.87 2.62 1.48; C8 2.54 2.47 2.69; H9 3.37 1.76 2.83; H10 2.01 2.61 3.64; H11 2.95 3.42 2.34; Si(s) -0.85 1.06 -0.23; Si(s) 0.91 -1.07 -0.17; Si(s) 2.43 1.76 -0.10"}, "run_times": ["a search for a fragment's poses with the learned potential PET-MAD (101 atoms): 765 s on 16 vCPUs (AMD EPYC).", "relaxations with a learned potential, and not DFT (101 atoms): 24 s on one shared H100.", "rev-vdW-DF2 relaxation of a slab, 6 runs (90 to 101 atoms): 40 to 196 s each on 16 vCPUs (AMD EPYC).", "rev-vdW-DF2 single point on a slab, with a search for lower electronic states, 3 runs (90 to 101 atoms): 27 to 368 s each on 16 vCPUs (AMD EPYC).", "r²SCAN+rVV10 single point on a slab, with a search for lower electronic states, 2 runs (90 to 101 atoms): 126 to 227 s each on 16 vCPUs (AMD EPYC).", "optB88-vdW single point on a slab, with a search for lower electronic states, 2 runs (90 to 101 atoms): 44 to 83 s each on 16 vCPUs (AMD EPYC).", "RPBE single point on a slab, with a search for lower electronic states, 2 runs (90 to 101 atoms): 29 to 53 s each on 16 vCPUs (AMD EPYC).", "rev-vdW-DF2 force constants of an adsorbate by finite differences in the DFT code, 2 runs (101 atoms): 507 to 626 s each on 16 vCPUs (AMD EPYC)."]}